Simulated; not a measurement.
{"formula": "La2RuRh3Sb4", "space_group": "P-4m2", "property": "Mössbauer parameters", "of": {"nucleus": "121Sb"}, "method": {"name": "r²SCAN", "program": "dft", "known_error": "In our tests its isomer shifts missed 16 measured ones by 0.5 mm/s on average, and its quadrupole couplings missed 83 measured ones of various elements, three of them Sb's, by 10% in the median."}, "notes": ["The parameters are for atoms at rest. Velocities are for the γ ray of 37.13 keV. The coupling is eQVzz, for the ground level's tabulated quadrupole moment Q of −543 mb (Stone, IAEA, INDC(NDS)-0833, 2021). A site's number counts its element's sites in the structure's order.", "The isomer shift is against InSb, from the density at the nucleus by a straight line that is fitted to the measured shifts of 16 sites. In our tests that line put InSb itself at +0.47 mm/s, and not at zero. How well it ranks similar crystals hasn't been tested.", "Spin–orbit coupling is left out, which can move the gradients at and beside Sb. In our tests it moved some heavy elements' by next to nothing, and Bi's in Bi₂Se₃ by over half."], "structure": {"cell": {"a": 4.527, "c": 10.574}, "sites": [["La", "2g", 0, 0.5, 0.2491], ["Ru", "1a", 0, 0, 0], ["Rh", "1b", 0.5, 0.5, 0], ["Rh", "2g", 0, 0.5, 0.623], ["Sb", "1c", 0.5, 0.5, 0.5], ["Sb", "1d", 0, 0, 0.5], ["Sb", "2g", 0, 0.5, 0.8689]], "relaxed_in": "r²SCAN", "starting_structure": "a calculated one from the Alexandria database"}, "values": {"sites": {"Sb1": {"isomer_shift_mm_per_s": 1.37, "quadrupole_coupling_mm_per_s": 7.06, "Vzz_1e21_V_per_m2": -16.1, "asymmetry": 0, "Vzz_axis": "along c"}, "Sb2": {"isomer_shift_mm_per_s": 1.32, "quadrupole_coupling_mm_per_s": 7.25, "Vzz_1e21_V_per_m2": -16.5, "asymmetry": 0, "Vzz_axis": "along c"}, "Sb3": {"isomer_shift_mm_per_s": 2.2, "quadrupole_coupling_mm_per_s": -2.09, "Vzz_1e21_V_per_m2": 4.77, "asymmetry": 0.79, "Vzz_axis": "at right angles to c"}}, "mean_isomer_shift_mm_per_s": 1.77}, "ground_state": {"method": "r²SCAN", "program": "dft", "energy_above_hull_meV_per_atom": 18, "magnetic_order": "none"}, "notes_on_the_results": {"notes": ["By Löwdin's projections, Sb1's valence shell holds 1.52 s and 3.35 p electrons, of which the p orbital along the axis of Vzz holds 1.25 electrons, and the two across it 1.05 each on average; Sb2's valence shell holds 1.53 s and 3.35 p electrons, of which the p orbital along the axis of Vzz holds 1.25 electrons, and the two across it 1.05 each on average; Sb3's valence shell holds 1.49 s and 3.43 p electrons, of which the p orbital along the axis of Vzz holds 1.14 electrons, and the two across it 1.14 each on average. These counts move charge from anions to cations, so they compare only between sites with like neighbours, and to about 0.03 electron. In our tests an imbalance of under 0.2 electron followed the gradient poorly. In a few test crystals an s electron was worth about −19 mm/s of shift, and a p electron +1."]}, "run_times": {"this_property": ["r²SCAN single point with electric field gradients (10 atoms, 1,800 k-points): 31 s on 16 vCPUs (AMD EPYC).", "r²SCAN single point with electric field gradients (10 atoms, 864 k-points): 55 s on 4 vCPUs (AMD EPYC).", "r²SCAN single point (10 atoms, 384 k-points): 46 s on 4 vCPUs (AMD EPYC).", "Together these used 15 vCPU-minutes."]}}